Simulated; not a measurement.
{"formula": "NaTe3", "space_group": "P-3c1", "property": "Bader charges", "method": {"name": "r²SCAN+rVV10, with Bader's analysis of the density", "program": "our DFT code", "known_error": "In our tests on over 100 crystals, our DFT code's and VASP's mean charges of an element differed by 0.01 e in the median, and by about 0.3 e at most, in perchlorates, where our DFT code's match a calculation with all the electrons."}, "notes": ["Sites are numbered by element in the order of the structure's list, and are given only where an element's atoms differ by 0.05 e or more.", "A Bader charge is not an oxidation state: in a salt it's usually smaller, and in an alloy it also counts how the atoms share the space.", "Our own script averages the atoms' charges, and gives any maximum of the density on a bond between two like atoms of a non-metal or metalloid to those atoms.", "The values leave out spin–orbit coupling.", "The remaining notes are on the crystal's structure and ground state.", "Without spin–orbit coupling, a narrow gap in r²SCAN+rVV10 of a compound of Sb, Te, Hg or Tl can be too wide as well as too narrow."], "caution": "The crystal's structure or ground state is in some doubt; see the notes after the results.", "values": {"mean_charges_e": {"Na": 0.84, "Te": -0.28}, "charges_of_unlike_sites_e": {"Te1": -0.28, "Te2": -0.25, "Te3": -0.31}, "mean_basin_volumes_Å3": {"Na": 9.9, "Te": 39.4}}, "structure": {"cell": {"a": 8.992, "c": 21.925}, "sites": [["Na", "4c", 0, 0, 0.1237], ["Na", "4d", "1/3", "2/3", 0.0408], ["Na", "4d", "1/3", "2/3", 0.2922], ["Te", "12g", 0.0071, 0.4819, 0.3779], ["Te", "12g", 0.1345, 0.3364, 0.2069], ["Te", "12g", 0.16, 0.3299, 0.4593]], "relaxed_in": "r²SCAN+rVV10", "starting_structure": "a calculated one from the Materials Project"}, "ground_state": {"method": "r²SCAN+rVV10", "program": "our DFT code", "energy_above_hull_meV_per_atom": 6, "magnetic_order": "none"}, "notes_on_the_results": {"notes": ["The remaining notes are on the crystal's structure and ground state.", "The crystal lies 6 meV per atom above another structure of this formula, one from the Materials Project in space group P-3c1, which starts out like this one and relaxes to a lower minimum.", "The lower structure of this formula is probably the crystal itself, calculated on other k-points, so the energy above the hull may be only their error."]}, "run_times": {"this_property": ["Our DFT code, r²SCAN+rVV10 single point with Bader charges (48 atoms, 36 k-points): 54 s on 16 vCPUs (Intel Xeon)."]}}